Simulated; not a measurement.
{"formula": "Y2PtTe", "space_group": "R-3m", "property": "relaxed structure and formation energy", "method": {"name": "r²SCAN+rVV10", "program": "our DFT code"}, "notes": ["A learned potential took the relaxation's first steps, and DFT finished it. No distortion of lower symmetry was looked for, except any that an order of spins or orbitals brings, so the crystal may be unstable against one.", "The values with spin–orbit coupling rest on a further run, with no atom moved. All the others leave it out. In our tests on six compounds, our DFT code and VASP differed by 0.01 eV per atom on average in the coupling's effect on the formation energy.", "The hull is built from a list of measured and predicted phases of these elements, in the same method. Most of those were relaxed by a learned potential and then loosely by DFT, which in a few left the potential's cell as it was.", "In our tests the cohesive energies of 22 transition metals missed by 0.4 eV per atom on average, and a compound carries its elements' errors in proportion.", "The states at the Fermi level are averaged over about 0.1 eV.", "The formation energy is relative to hcp Y (ferromagnetic in r²SCAN+rVV10, unlike the real metal; the moments lower that metal by about 40 meV per Y atom), fcc Pt and trigonal Te.", "Our list of phases has no other structure of this formula, so none was compared."], "structure": {"cell": {"a": 4.13, "c": 21.715}, "sites": [["Y", "6c", 0, 0, 0.2626], ["Pt", "3a", 0, 0, 0], ["Te", "3b", 0, 0, 0.5]], "relaxed_in": "r²SCAN+rVV10", "before_relaxation": {"source": "a calculated one from the Alexandria database", "space_group": "R-3m", "cell": {"a": 4.16, "c": 21.909}, "sites": [["Y", "6c", 0, 0, 0.2623], ["Pt", "3a", 0, 0, 0], ["Te", "3b", 0, 0, 0.5]]}}, "values": {"formation_energy_eV_per_atom": -1.414, "energy_above_hull_meV_per_atom": 64, "cohesive_energy_eV_per_atom": 5.74, "band_gap_eV": 0.0, "states_at_fermi_level_per_eV_per_atom": 0.59, "unenhanced_sommerfeld_coefficient_mJ_per_K2_per_mol_of_atoms": 1.38, "density_g_per_cm3": 7.77, "volume_Å3_per_atom": 26.73, "magnetic_order": "none", "formation_energy_with_spin_orbit_eV_per_atom": -1.4, "band_gap_with_spin_orbit_eV": 0.0, "states_at_fermi_level_with_spin_orbit_per_eV_per_atom": 0.5, "dimensions_of_bonding": 3, "is_polar": false, "nearest_neighbours_Å": {"Y–Pt": 2.84, "Y–Te": 3.17}, "neighbours": {"Y": "3 Pt at 2.84 Å and 3 Te at 3.17 Å", "Pt": "6 Y at 2.84 Å [octahedron, angles 87 to 93°]", "Te": "6 Y at 3.17 Å [TeY₆ octahedron, angles 81 to 99°]"}, "shortest_distances_of_other_pairs_Å": {"Y–Y": 3.89}, "lowest_mixture_of_other_formulas": [{"formula": "Y6PtTe5", "space_group": "C2/m", "share_of_atoms": 0.6, "formation_energy_eV_per_atom": -1.583, "structure_is_from": "Alexandria"}, {"formula": "YPt", "space_group": "Pnma", "share_of_atoms": 0.4, "formation_energy_eV_per_atom": -1.322, "structure_is_from": "the Materials Project"}], "energy_above_that_mixture_meV_per_atom": 64}, "notes_on_the_results": {"notes": ["Through its 3 Te, Y shares edges with 3 Y, and corners with 9 Y (Y–Te–Y 81 to 180°). That count leaves out Pt.", "No lower state came from starting with parallel or opposed spins."], "on_the_method": {"known_error": "On compounds with a large volume per atom in our tests, it missed measured formation enthalpies by 0.06 eV per atom and volumes by 1.7% on average. Its competing phases and elements may have used any of our builds. Put on one zero, their energies agreed within 0.13 meV per atom in nine of ten, but about one magnetic run in fifty ended in another state."}}, "run_times": {"relaxation_and_ground_state": ["The learned potential PET-MAD, first guess at the structure, which DFT may not use (4 atoms): 11 s on 4 vCPUs (AMD EPYC).", "Our DFT code, r²SCAN+rVV10 single point, 9 runs: from 8 s (4 atoms, 392 k-points, light settings) to 25 s (8 atoms, 169 k-points, spin-polarised, light settings) on 4 vCPUs (Intel Xeon), summing to 2.1 min.", "Our DFT code, r²SCAN+rVV10 single point, 2 runs (8 atoms, 196 k-points, spin-polarised, light settings): 6 to 15 s each on 16 vCPUs.", "Our DFT code, r²SCAN+rVV10 relaxation (4 atoms, 392 k-points, 5 steps): 18 s on 4 vCPUs (Intel Xeon).", "Our DFT code, r²SCAN+rVV10 relaxation (4 atoms, 2,048 k-points, 5 steps): 16 s on 16 vCPUs (Intel Xeon).", "Our DFT code, r²SCAN+rVV10 single point with band energies (4 atoms, 500 k-points, bands at 213 k-points): 23 s on 4 vCPUs (Intel Xeon).", "Our DFT code, r²SCAN+rVV10 single point with density of states (4 atoms, 1,372 k-points): 19 s on 4 vCPUs (Intel Xeon).", "Our DFT code, r²SCAN+rVV10+SOC single point with density of states (4 atoms, 1,372 k-points): 21 s on 16 vCPUs (Intel Xeon).", "Together these used 29 vCPU-minutes."]}}